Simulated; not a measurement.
{"formula": "Co", "space_group": "Fm-3m", "property": "barrier to an atom's migration", "of": {"atom": "Co", "mechanism": "vacancy", "path": "the easiest"}, "method": {"name": "r²SCAN in a supercell, on paths from nudged elastic bands in the learned potential PET-OMat", "program": "The DFT code, with UPET 0.3.1 and ASE 3.30 for the paths", "known_error": "For vacancies in eight pure metals in our tests, plain r²SCAN missed measured barriers by 0.12 eV on average."}, "notes": ["The barrier is the least energy, above the lowest form of one isolated vacancy, at which the hops that were found join into an endless path. The energy to make the vacancy, its binding to other defects, and zero-point motion are left out.", "The supercell has 64 atoms and repeats every 9.9 Å, with the crystal's lattice held. The vacancy is neutral, since the crystal is a metal.", "Each energy has its own size correction, for the strain between the defect and its periodic copies, which the potential finds in a cell of 256 atoms.", "For such a defect a potential can be much farther from DFT than for a simple ion in a salt. PET-OMat takes no spins as input, and learned mostly from parallel ones.", "Fixed settings of the search for hops, unless a run says otherwise: BFGS relaxes the defect's forms to 0.015 eV/Å or for 150 steps, whichever comes first. A band starts with 5 to 9 images between its ends, and has springs of 1 eV/Å² and the improved tangent. FIRE moves it to 0.3 eV/Å or for 25 steps, and then, with its top image climbing and looser limits for the others, to 0.04 eV/Å or for 80 steps. A band that passes a resting place is split there. A top image that hasn't settled is then moved on its own, by BFGS. A hop is given up if its ends relax to other places, if over 0.12 eV/Å is left on its top image, or if an atom jumps over 2.2 Å between images. In a larger cell BFGS relaxes each form and saddle to 0.01 eV/Å or for 110 steps, with a saddle kept from moving along its band. Any band still running 120 minutes into the search is stopped, and so is any relaxation at 180 minutes.", "Fixed settings of DFT's correction of a hop: it takes up to 10 quasi-Newton steps, which start from the potential's force constants and move no atom over 0.2 Å. They end once the next is predicted to change the energy by under 0.02 eV, or 0.06 after the last that is allowed, and that change is added. A saddle whose first forces reach 0.15 eV/Å (rms) is also tested by a step off it.", "The remaining notes are on the crystal's structure and ground state.", "A real form can lie above another if it is made at high pressure or temperature. DFT can also misrank two forms, as r²SCAN puts rutile above anatase, and hcp Co above bcc.", "r²SCAN can give a metal moments that are too large, or that the real one lacks, and can choose the wrong order."], "caution": "Some of these results are doubtful; see the notes after them.", "structure": {"cell": {"a": 3.513}, "sites": [["Co", "4a", 0, 0, 0]], "relaxed_in": "r²SCAN", "starting_structure": "a measured one from the Crystallography Open Database"}, "values": {"barrier_eV": 1.16, "path_crosses_the_crystal": "in all three directions", "hops_calculated_in_DFT": [{"between": "two Co sites", "length_Å": 2.48, "direction": "along ⟨110⟩", "saddle_above_the_lowest_form_eV": 1.16}], "neighbours_of_the_moving_atom": {"at_the_limiting_saddle": "8 Co at 2.31 to 2.70 Å", "nearest_other_atom_there": "Co at 3.23 Å", "nearest_Co_there_had_they_not_moved": "2.15 to 2.78 Å", "nearest_Co_when_it_is_on_its_lattice_site": "12 at 2.48 Å"}, "size_correction_in_the_barrier_eV": 0.04, "by_the_learned_potential_alone": {"barrier_eV": 0.98, "energies_along_the_limiting_hop_without_size_correction_eV": [0.0, 0.22, 0.67, 0.94, 0.71, 0.24, 0.0], "limiting_hop_bows_by_Å": 0.0}}, "ground_state": {"method": "r²SCAN", "program": "dft", "energy_above_hull_meV_per_atom": 6, "magnetic_order": "ferromagnetic"}, "notes_on_the_results": {"notes": ["The potential's own values, the neighbours at the saddle and the size corrections come from structures that the learned potential PET-OMat relaxed and DFT didn't. The potential was trained on PBE.", "For the vacancy and the saddle, DFT's energy is that of a structure which the potential relaxed and DFT didn't, since DFT's forces on it were already small.", "The supercell's net moment is 115.8 μB with the vacancy at rest, and 115.9 at the saddle, where the moving Co has 2.1. Each was started from one pattern of spins, and other states of the spins or orbitals, which weren't searched, could shift the barrier.", "On the potential's vacancy and saddle, r²SCAN found forces of 0.04 eV/Å (rms), so small that the energy to be gained by relaxing was only estimated.", "In the supercell the potential has 0.94 eV for the saddle that limits its own easiest path, and on the same structures, with no atom moved, a second potential, MACE-MPA-0, has 1.04 eV.", "The search follows a limited number of forms and hops, and can miss a lower path. Of 2 candidate hops, 1 was followed to a saddle.", "The remaining notes are on the crystal's structure and ground state.", "The crystal lies 6 meV per atom above another structure of this formula, one from the Materials Project in space group Im-3m."]}, "run_times": {"this_property": ["The learned potential PET-OMat, relaxations and nudged elastic bands for a vacancy's hops (63 atoms, at least 1 path, minima and saddles relaxed again with 255 atoms): 63 s on 16 vCPUs (AMD EPYC).", "The learned potential PET-OMat, finite-difference Hessian to precondition DFT's steps, 2 runs (63 atoms): 30 to 31 s each on 4 vCPUs (AMD EPYC).", "r²SCAN single point, 2 runs (63 atoms, 5×5×5 k-mesh, spin-polarised): 7.7 to 33 min each on 16 vCPUs (AMD EPYC).", "Together these used 11 vCPU-hours."]}}